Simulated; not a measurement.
{"formula": "NiPdZn5", "space_group": "P4/mmm", "property": "relaxed structure and formation energy", "method": {"name": "r²SCAN", "program": "dft", "known_error": "On alloys and other crystals with few anions or none in our tests, it missed measured formation enthalpies by 0.05 eV per atom and volumes by 1.5% on average. Its competing phases and elements may have used any of our builds. Put on one zero, their energies agreed within 0.13 meV per atom in nine of ten, but about one magnetic run in fifty ended in another state."}, "notes": ["A learned potential took the relaxation's first steps, and DFT finished it. No distortion of lower symmetry was looked for, except any that an order of spins or orbitals brings, so the crystal may be unstable against one.", "The hull is built from a list of measured and predicted phases of these elements, in the same method. Most of those were relaxed by a learned potential and then loosely by DFT, which in a few left the potential's cell as it was.", "In our tests the cohesive energies of 22 transition metals missed by 0.4 eV per atom on average, and a compound carries its elements' errors in proportion.", "The states at the Fermi level are averaged over about 0.1 eV.", "A label such as Zn1 counts that element's sites, in the structure's order.", "The formation energy is relative to ferromagnetic fcc Ni, fcc Pd (ferromagnetic in r²SCAN, unlike the real metal; the moments lower that metal by about 10 meV per Pd atom) and hcp Zn.", "Our list of phases has no other structure of this formula, so none was compared."], "structure": {"cell": {"a": 4.141, "c": 5.802}, "sites": [["Ni", "1a", 0, 0, 0], ["Pd", "1d", 0.5, 0.5, 0.5], ["Zn", "1b", 0, 0, 0.5], ["Zn", "4i", 0, 0.5, 0.2191]], "relaxed_in": "r²SCAN", "before_relaxation": {"source": "a calculated one from the Alexandria database", "space_group": "P4/mmm", "cell": {"a": 4.077, "c": 6.254}, "sites": [["Ni", "1a", 0, 0, 0], ["Pd", "1d", 0.5, 0.5, 0.5], ["Zn", "1b", 0, 0, 0.5], ["Zn", "4i", 0, 0.5, 0.2158]]}}, "values": {"formation_energy_eV_per_atom": -0.214, "energy_above_hull_meV_per_atom": 96, "cohesive_energy_eV_per_atom": 2.52, "band_gap_eV": 0.0, "states_at_fermi_level_per_eV_per_atom": 0.33, "unenhanced_sommerfeld_coefficient_mJ_per_K2_per_mol_of_atoms": 0.79, "density_g_per_cm3": 8.21, "volume_Å3_per_atom": 14.21, "magnetic_order": "none", "dimensions_of_bonding": 3, "is_polar": false, "nearest_neighbours_Å": {"Ni–Zn": 2.43, "Zn–Zn": 2.54, "Pd–Zn": 2.63}, "neighbours": {"Ni": "10 Zn (8 at 2.43 and 2 at 2.90 Å)", "Pd": "12 Zn (8 at 2.63 and 4 at 2.93 Å) [distorted cuboctahedron]", "Zn1": "8 Zn at 2.63 Å, 2 Ni at 2.90 Å and 4 Pd at 2.93 Å", "Zn2": "2 Ni at 2.43 Å, 7 Zn (1 at 2.54, 2 at 2.63 and 4 at 2.93 Å) and 2 Pd at 2.63 Å"}, "lowest_mixture_of_other_formulas": [{"formula": "PdZn3", "space_group": "I4/mmm", "share_of_atoms": 0.571, "formation_energy_eV_per_atom": -0.376, "structure_is_from": "the Materials Project"}, {"formula": "Ni16Zn53", "space_group": "Cmce", "share_of_atoms": 0.266, "formation_energy_eV_per_atom": -0.201, "structure_is_from": "the Materials Project"}, {"formula": "NiZn", "space_group": "P4/mmm", "share_of_atoms": 0.162, "formation_energy_eV_per_atom": -0.254, "structure_is_from": "the Materials Project"}], "energy_above_that_mixture_meV_per_atom": 96}, "notes_on_the_results": {"notes": ["No lower state came from starting with parallel or opposed spins."]}, "run_times": {"relaxation_and_ground_state": ["The learned potential PET-OMat, first guess at the structure, which DFT may not use (7 atoms): 10 s on 4 vCPUs (AMD EPYC).", "r²SCAN single point, 12 runs: from 8 s (7 atoms, 288 k-points, light settings) to 42 s (14 atoms, 150 k-points, spin-polarised, light settings) on 4 vCPUs (Intel Xeon), summing to 4.6 min.", "r²SCAN relaxation (7 atoms, 384 k-points, 7 steps): 23 s on 4 vCPUs (Intel Xeon).", "r²SCAN relaxation (7 atoms, 864 k-points, 5 steps): 14 s on 16 vCPUs (Intel Xeon).", "r²SCAN single point with band energies (7 atoms, 490 k-points, bands at 207 k-points): 19 s on 4 vCPUs (Intel Xeon).", "Together these used 25 vCPU-minutes."]}}